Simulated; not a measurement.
{"formula": "LuNiSb", "space_group": "F-43m", "property": "refractive index and optical absorption", "method": {"name": "r²SCAN by independent particles, moved to HSE06's gap, without excitons, local fields, phonons or spin–orbit coupling", "program": "dft", "known_error": "In our tests on 54 crystals with direct gaps over 1.2 eV, it missed the refractive index measured below the gap by 3% on average, while Abbe numbers were about a quarter too high, and absorption near the edge was often only half the measured."}, "notes": ["The onsets share the error of HSE06's gap. In our tests on eight compounds of Cr, Fe, Co or Ni without moments, HSE06's gap was always wider than the measured one, by 0.5 to 2.3 eV, about as much as it lay above plain r²SCAN's.", "Coordinates of k are in the reciprocal axes of the conventional cell."], "caution": "Some of these results are doubtful; see the notes after them.", "structure": {"cell": {"a": 6.225}, "sites": [["Lu", "4a", 0, 0, 0], ["Ni", "4c", 0.25, 0.25, 0.25], ["Sb", "4b", 0.5, 0.5, 0.5]], "relaxed_in": "r²SCAN", "starting_structure": "a measured one from the Crystallography Open Database"}, "values": {"refractive_index_at_long_wavelengths": 3.99, "electronic_permittivity": 15.9, "refractive_index_at_589_nm": 4.85, "abbe_number": null, "onset_of_direct_absorption_at_1_per_μm_eV": 1.49, "onset_above_band_gap_eV": 1.14, "onset_of_direct_absorption_at_10_per_μm_eV": 1.54, "direct_absorption_at_589_nm_per_μm": 37, "efficiency_of_an_ideal_solar_cell_0.5_μm_thick_by_direct_absorption_percent": 2.5}, "ground_state": {"method": "r²SCAN", "program": "dft", "energy_above_hull_meV_per_atom": 0, "magnetic_order": "none"}, "notes_on_the_results": {"notes": ["Every transition is moved up by 0.21 eV, which makes the least direct gap 1.49 eV, as in HSE06. The band gap in HSE06 is 0.34 eV, and without phonons nothing is absorbed between the two.", "The transition across r²SCAN's least direct gap, at a point near k = (0.14, 0.05, 0), is allowed: its Kane energy 2|p|²/m is 1.99 eV, as a mean over polarisations. Another strong transition lies only 0.14 eV higher, and isn't counted.", "Up to 8 eV, the mean ε₂, smoothed, has peaks of 18 at 2.3 eV and 17 at 4.4 eV.", "Light of 589 nm lies above the direct gap, so the index there is the real part of a complex one, which we haven't tested and which can change fast with the wavelength. The index doesn't rise from 656 nm to 486, where it is 4.92 and 3.93, so it has no Abbe number.", "Sunlight (AM1.5G) offers 67.9 mA/cm² above the band gap of 0.34 eV, of which a film 500 nm thick on a mirror, with no reflection at its front, absorbs 29.5 by direct transitions. With only the radiative loss of a perfect absorber with that gap, a film's efficiency would be 2.5%. With so indirect a gap a real film also absorbs with a phonon's help, as silicon does, and could be far more efficient.", "Spin–orbit coupling, which is left out, narrows the least direct gap by 0.13 eV, and may move the onsets by as much. A solar cell's efficiency could be far from this one.", "The remaining notes are on the crystal's structure and ground state.", "Without spin–orbit coupling, a narrow gap in r²SCAN of a compound of Sb, Te, Hg or Tl can be too wide as well as too narrow."]}, "run_times": {"this_property": ["HSE06 single point with band energies (3 atoms, 6×6×6 k-mesh, bands at 1 k-point): 14 s on 16 vCPUs (AMD EPYC).", "r²SCAN single point with independent-particle optics, 2 runs (3 atoms, 8×8×8 k-mesh): 9 s (1 k-point for the optics, 16 empty bands) and 24 s (23 empty bands) on 4 vCPUs (AMD EPYC).", "Together these used 5.9 vCPU-minutes."]}}